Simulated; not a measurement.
{"formula": "Mg3Ag2", "space_group": "I4/mmm", "property": "Bader charges", "method": {"name": "r²SCAN, with Bader's analysis of the density", "program": "our DFT code", "known_error": "In our tests on over 100 crystals, our DFT code's and VASP's mean charges of an element differed by 0.01 e in the median, and by about 0.3 e at most, in perchlorates, where our DFT code's match a calculation with all the electrons."}, "notes": ["Sites are numbered by element in the order of the structure's list, and are given only where an element's atoms differ by 0.05 e or more.", "A Bader charge is not an oxidation state: in a salt it's usually smaller, and in an alloy it also counts how the atoms share the space.", "Our own script averages the atoms' charges, and gives any maximum of the density on a bond between two like atoms of a non-metal or metalloid to those atoms.", "Electrons between the atoms, as in an electride, count as an atom's unless the density has a maximum there."], "structure": {"cell": {"a": 3.358, "c": 16.7}, "sites": [["Mg", "2a", 0, 0, 0], ["Mg", "4e", 0, 0, 0.19], ["Ag", "4e", 0, 0, 0.4022]], "relaxed_in": "r²SCAN", "starting_structure": "a calculated one from the Alexandria database"}, "values": {"mean_charges_e": {"Mg": 1.38, "Ag": -2.07}, "charges_of_unlike_sites_e": {"Mg1": 1.55, "Mg2": 1.29}, "mean_basin_volumes_Å3": {"Mg": 8.1, "Ag": 34.9}}, "ground_state": {"method": "r²SCAN", "program": "our DFT code", "energy_above_hull_meV_per_atom": 6, "magnetic_order": "none"}, "run_times": {"this_property": ["Our DFT code, r²SCAN single point with Bader charges (5 atoms, 1,125 k-points): 14 s on 4 vCPUs (AMD EPYC)."]}}